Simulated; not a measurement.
{"formula": "CsSrPSe4", "space_group": "P2_1/m", "property": "spin–orbit splittings at the band edges", "method": {"name": "r²SCAN with spin–orbit coupling", "program": "dft", "known_error": "In our tests on 11 semiconductors with no atom heavier than tellurium, r²SCAN's split-off energies were typically 5% under the measured ones (in Carrier and Wei, arXiv:cond-mat/0403409), while its gaps are usually too narrow, and its spin splittings have had only one test against measurement (Sakano et al., arXiv:1205.3005)."}, "notes": ["The bands, and so the gap, were made self-consistent with spin–orbit coupling, with no atom moved.", "The crystal has an inversion, which with time reversal keeps every level twofold, so no band's spins are split.", "Coordinates of k are in the reciprocal axes of the conventional cell.", "The remaining notes are on the crystal's structure and ground state.", "The gap in r²SCAN+rVV10 is typically 20 to 30% too narrow, by our tests."], "values": {"r²SCAN_gap_without_the_coupling_eV": 1.93, "r²SCAN_gap_with_the_coupling_eV": 1.92, "valence_top_at": "near k = (0.33, 0, −0.17)", "conduction_bottom_at": "zone-boundary point k = (0.5, 0, 0)", "valence_spin_splitting_meV": 0, "valence_spin_splitting_coefficient_α_eV_Å": 0, "conduction_spin_splitting_meV": 0, "conduction_spin_splitting_coefficient_α_eV_Å": 0}, "structure": {"cell": {"a": 6.743, "b": 7.106, "c": 9.806, "beta": 110.08}, "sites": [["Cs", "2e", 0.2097, 0.25, 0.422], ["Sr", "2e", 0.2729, 0.25, 0.9584], ["P", "2e", 0.6828, 0.25, 0.8105], ["Se", "2e", 0.8675, 0.25, 0.0455], ["Se", "2e", 0.8809, 0.25, 0.6741], ["Se", "4f", 0.4761, -0.0003, 0.7678]], "relaxed_in": "r²SCAN+rVV10", "starting_structure": "a calculated one from the Alexandria database"}, "ground_state": {"method": "r²SCAN+rVV10", "program": "dft", "energy_above_hull_meV_per_atom": 0, "magnetic_order": "none"}, "notes_on_the_results": {"notes": ["Without the coupling, neither edge is a threefold level that lies clear of the other bands, so no split-off energy is given."]}, "run_times": {"this_property": ["r²SCAN single point, 2 runs (14 atoms): 19 s (24 k-points) and 47 s (90 k-points) on 4 vCPUs (Intel Xeon).", "r²SCAN single point with band energies (14 atoms, 24 k-points, bands at 86 k-points): 25 s on 16 vCPUs (Intel Xeon).", "r²SCAN single point with band energies, 2 runs (14 atoms, 24 k-points): 21 s (bands at 10 k-points) and 29 s (bands at 27 k-points) on 4 vCPUs (Intel Xeon).", "r²SCAN+SOC single point with band energies (14 atoms, 24 k-points, with a search for the band edges over many further k-points): 30 s on 16 vCPUs (Intel Xeon).", "Together these used 22 vCPU-minutes."]}}